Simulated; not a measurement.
{"formula": "CuCr2O7·2H2O", "space_group": "P2_1/c", "property": "magnetic ordering temperature, exchange couplings and magnons", "method": {"name": "r²SCAN+U+rVV10 (U = 3 eV on Cu and 1 eV on Cr) fit to collinear orders' energies, with a classical Monte Carlo", "program": "The DFT code and UppASD 6.0.2", "known_error": "Our tests had too few crystals with such spins to give its error."}, "notes": ["These values belong to the calculated collinear order, which may well not be the real one, and another order would have others.", "The couplings are from the energies of collinear orders, with the relaxed crystal held. 14 runs were made, in cells of up to 128 atoms. The k-meshes have 8 to 18 points.", "Without a U, this fit gave KCuF₃ five times its measured temperature, so with spins on Cu its temperatures may be far too high.", "The model leaves out anisotropy, which can hold a collinear order against a small gain.", "The Curie–Weiss temperature is much rougher than an ordering temperature, and can have the wrong sign where couplings compete.", "A coupling's neighbours are the number of such pairs that an atom of its first site has, on average.", "With the same couplings, quantum spins S would have mean-field and Curie–Weiss temperatures (S + 1)/S times as large as these classical ones.", "With a U the couplings and magnons may still be too strong. Classical spins order too low, which can hide that in the temperature.", "The remaining notes are on the crystal's structure and ground state.", "In our tests on ten oxides and oxychlorides of divalent Cu, the gap in r²SCAN with a U missed measured ones by 0.4 eV on average, and was from 1.0 too narrow to 0.4 too wide.", "r²SCAN+U+rVV10 can choose the wrong magnetic order, or give one to a crystal that really has none."], "caution": "Some of these results are doubtful; see the notes after them.", "structure": {"cell": {"a": 7.239, "b": 7.487, "c": 13.075, "beta": 106.37}, "sites": [["Cu", "4e", 0.1746, 0.1345, 0.3811], ["Cr", "4e", 0.2931, 0.5134, 0.2816], ["Cr", "4e", 0.3212, 0.7467, 0.4874], ["O", "4e", 0.1516, 0.1226, 0.8248], ["O", "4e", 0.1492, 0.6077, 0.9311], ["O", "4e", 0.1614, 0.6316, 0.1868], ["O", "4e", 0.1756, 0.2215, 0.5216], ["O", "4e", 0.1942, 0.0456, 0.2438], ["O", "4e", 0.2287, 0.591, 0.5396], ["O", "4e", 0.4102, 0.6514, 0.389], ["O", "4e", 0.4529, 0.0916, 0.7445], ["O", "4e", 0.4989, 0.6614, 0.0716], ["H", "4e", 0.0642, 0.1812, 0.5444], ["H", "4e", 0.0937, 0.5423, 0.7128], ["H", "4e", 0.1864, 0.1491, 0.0315], ["H", "4e", 0.3187, -0.0102, 0.2476]], "relaxed_in": "r²SCAN+U+rVV10 (U = 3 eV on Cu and 1 eV on Cr)", "starting_structure": "a measured one from the Crystallography Open Database"}, "values": {"curie_temperature_K": null, "mean_field_temperature_K": null, "curie_weiss_temperature_K": 1.4, "model_keeps_the_order": false, "magnon_bandwidth_meV": null, "mean_spins_with_what_they_induce_μB": {"Cu": 1.0}, "chief_couplings": [{"pair": "Cu–Cu", "distance_Å": 4.95, "neighbours": 1, "J_meV": -0.13}, {"pair": "Cu–Cu", "distance_Å": 5.22, "neighbours": 2, "J_meV": 0.08}, {"pair": "Cu–Cu", "distance_Å": 5.26, "neighbours": 1, "J_meV": 0.29}, {"pair": "Cu–Cu", "distance_Å": 6.76, "neighbours": 2, "J_meV": 0.01}, {"pair": "Cu–Cu", "distance_Å": 7.32, "neighbours": 1, "J_meV": 0.03}]}, "ground_state": {"method": "r²SCAN+U+rVV10", "program": "dft", "energy_above_hull_meV_per_atom": 12, "magnetic_order": "ferromagnetic", "kind_of_order_is_decided_in_this_method": false}, "notes_on_the_results": {"notes": ["They are fitted to E = −Σ J e·e over pairs of unit vectors, so a positive J favours parallel spins. There are 7 couplings, out to 7.3 Å, which take in those of longer bonds. Of the couplings, 2 are too small to tell from none, and taken as none. The fit misses the energies by 0.01 meV per spin, where those energies span 0.63 meV per spin. One of the orders lies 0.11 meV per spin below the calculated order.", "All of one atom's couplings add up to: Cu +0.37 meV.", "Cooled in UppASD, the model ends in another collinear order, 0.11 meV per spin below this order. That gain is 36.6% of the cooled state's energy. In that state the Cu–Cu pairs at 4.95 Å that are parallel in this order have a mean cosine of −1.00, and the Cu–Cu pairs at 6.76 Å that are parallel in this order have a mean cosine of −1.00.", "In a classical Monte Carlo (UppASD) the cooled state orders at 1.2 K, against 2.3 K in mean field. Since that state isn't the collinear order that was calculated, neither of its temperatures is given as a value.", "The remaining notes are on the crystal's structure and ground state.", "Its volume ends 6% smaller than in the measured structure from which it began. The calculation leaves out thermal and zero-point expansion.", "The magnetic order is undecided, since the lowest states are too close to rank with confidence."]}, "run_times": {"this_property": ["r²SCAN+U+rVV10 single point, 14 runs (spin-polarised): from 21 s (64 atoms, 18 k-points) to 97 s (128 atoms, 12 k-points) on 16 vCPUs (AMD EPYC), summing to 12 min.", "UppASD, classical Heisenberg Monte Carlo temperature scan with the model's ground state (4 spins and 14 couplings per cell, supercells of some thousands of spins): 29 s on 16 vCPUs (AMD EPYC).", "Together these used 3.5 vCPU-hours."]}}